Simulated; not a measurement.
{"film": "amorphous La₂Si₂O₇", "gas": "H₂O", "method": "Plane-wave PAW DFT in VASP 6.6.1, at Γ, in fixed periodic cells with one neutral molecule or atom of the gas. The learned potential PET-MAD-S 1.6, with D3, proposed the sites and paths, and chose the optimiser's steps. Any structure here was then relaxed on r²SCAN+rVV10's own forces, with a cutoff of 400 eV and VASP's standard PAW datasets for most non-metals. Those settings also gave the vibrations, and leave multiple bonds such as N₂'s about 1% too long. Energies are single points at those structures, with more accurate datasets and a cutoff of 600 eV, in r²SCAN+rVV10, rev-vdW-DF2, PBE0-D3(BJ) and r²SCAN. The last lacks long-range dispersion, and any of them may prefer another site or path than the first's. Spin is assumed to be absent. Energies have no zero-point or thermal term, unless they say so.", "cells": "The film is modelled by 6 periodic cells, with no surface, which were chosen from 8 for a low energy, a wide gap and few dangling bonds. First the learned potential PET-MAD-S 1.6 quenched them from the melt at a median of about 70 K/ps, with springs to keep hot anions from pairing. r²SCAN, in an earlier build of our DFT code, then aged each by keeping whichever of over 100 local disturbances lowered it, and r²SCAN+rVV10 relaxed it to zero stress. This case tried 5 of them, with their atoms relaxed again in VASP.", "check_against_measurements": "This case has no verdict of its own. r²SCAN+rVV10's medians, with zero-point energy, were compared with measurements by marks that were set beforehand. Plain, melt-quenched amorphous SiO₂ passes, against silica glass. For He, Ne, H₂, O₂, Ar and N₂ the barriers to diffusion are off by 0.11 eV (14%) on average, and the permeabilities, at 200 to 1,000 °C, by a factor of 5. With Kr too, the permeabilities' activation energies are off by 0.16 eV (19%). Ar's barriers are too high, and O₂'s and N₂'s too low. SiO₂ of ordinary density that was built by bond switching is too open: its permeabilities are about 30 times too high, and their activation energies just miss their mark of 25%. A looser set of four barriers to diffusion, whose real films may differ from these cells, is off by 44%, and misses its mark of 35%. He's in amorphous ZrSiO₄ is within 1%, and water's is too low by under 10% in SiO₂ and by about a quarter in porous SiCOH, but H₂'s in hydrogenated carbon is six times too high. Against membranes that probably have pores or defects, with no mark, the activation energies of He and H₂ in SiC:H are six to eight times too high, and in the most methylated SiCOH, He's is about 20% too high and CO₂'s a third of the measured one. So a deposited film may pass a gas far more easily than these cells do.", "known_errors": "These are of the barrier to permeation in r²SCAN+rVV10, with percentages of the values' mean size. A case's cells scatter by 0.42 eV (37%) on average, as a standard deviation, so a median of five is itself rough. In cells of 22 films, nearly all of light elements, eight k-points or single points in a second code (our DFT code) each moved it by under 0.01 eV (under 1%) on average. Relaxing at the final settings moved it by 0.02 eV (1%), mostly through one cell that fell by a fifth. In the learned potential, eight copies of the cell with one molecule lowered it by 0.04 eV (3%) on average, and by up to 0.12 eV, in the 20 that converged. A harder search from another seed gave the same value, to 0.03 eV, in 24 of 28 cells, a lower one in two, a higher one in one, and no path in one. ", "film_alone": {"atoms_in_a_cell": {"La": 20, "O": 70, "Si": 20}, "density_g_per_cm3": 4.71, "median_gap_at_Γ_eV": {"r²SCAN+rVV10": 4.51, "rev-vdW-DF2": 3.98, "PBE0-D3(BJ)": 6.59, "r²SCAN": 4.6}}, "definitions": "A cell's path is the lowest that was found on which the gas can go on without end, in any one direction, through the periodic film. A window is a narrow place between two voids, and a top is a maximum of the energy along a path. The barrier to permeation is the highest top's energy minus the free gas's, and is negative where the whole path lies below that. The barrier to diffusion is that top's energy minus the cell's lowest site's, for a gas that has come to equilibrium among the sites. The gas has to stay whole, with no new covalent bond, though it may bind to a metal's ion, and H₂O, NH₃, HF and H₂ to any cation. Nothing here includes pinholes, cracks, grain boundaries, pores wider than a cell or transport after a reaction, any of which can carry far more in a real film. The potential searched the windows, dropping any hop in which the gas reacts, and it alone shows that a path joins up. DFT converged those of its tops that could be the highest, and their rivals, and then relaxed to both sides of the highest. A ring is a loop of the film's bonds at that top. The gas is followed in straight lines from the top to the minima on both sides, and may cross the smallest ring well before or after the top, which counts only if that ring is still whole. A larger ring is also named if one was found around the gas at the top. A top's lowest vibration is taken for the one along the path, and is left out. The gas's vibrations are harmonic, with the film held. One whose force constant is negative or under 0.05 eV/Å² is listed as soft, and is raised to that wherever it's used. The film's strain energy is that of its atoms as they stand, with the gas taken away, minus the relaxed film's. Two of the film's atoms count as bonded up to 0.33 Å beyond their covalent radii's sum, but not a metal to a metal, Si or Ge, nor two cations that only share an edge. A bond is listed as broken or made only if their distance also changes by more than 0.5 Å.", "cells_with_a_value": 5, "doubts": ["Some of these results are doubtful; see the notes after them."], "median_barrier_to_permeation_eV": {"r²SCAN+rVV10": 0.74, "rev-vdW-DF2": 0.93, "PBE0-D3(BJ)": 0.79, "r²SCAN": 0.97}, "methods_with_dispersion_agree_on_that": {"on_the_sign": true, "spread_eV": 0.19, "as_a_percent_of_r²SCAN+rVV10's": 26}, "median_barrier_to_diffusion_eV": {"r²SCAN+rVV10": 1.87, "rev-vdW-DF2": 1.86, "PBE0-D3(BJ)": 1.92, "r²SCAN": 1.84}, "r²SCAN+rVV10's_medians_with_the_gas's_zero-point_energy_eV": {"permeation": 0.83, "diffusion": 1.86}, "rough_permeability": {"about": "By transition-state theory at each cell's highest top alone: (kT/h) × (q_top/q_gas) × exp(−E/kT) × L²/(3V) ÷ RT. E is the barrier to permeation with no zero-point energy, L the path's repeat and V the cell's volume. q_top is the partition function of the gas's vibrations there, less the lowest, and q_gas the free ideal gas's in a unit volume, both from the bottoms of their wells. Every method takes r²SCAN+rVV10's vibrations. For a dilute gas, the flux through a film is this times the difference in pressure, divided by the thickness. It leaves out other paths and tops, tunnelling, the film's own motion and any change in the film on heating. It's therefore uncertain by a power of ten at best, and by many where the barrier is high, the film is cold or the cells differ. At 25 °C the median cell's lowest site would be half full at about 1e-4 Pa, above which the gas isn't dilute and this may not hold.", "median_log10_of_mol_per_m_s_Pa": {"25 °C": {"r²SCAN+rVV10": -29.5, "rev-vdW-DF2": -32.4, "PBE0-D3(BJ)": -30.8, "r²SCAN": -33.7}, "200 °C": {"r²SCAN+rVV10": -24.7, "rev-vdW-DF2": -26.5, "PBE0-D3(BJ)": -25.5, "r²SCAN": -27.4}, "400 °C": {"r²SCAN+rVV10": -22.3, "rev-vdW-DF2": -23.6, "PBE0-D3(BJ)": -22.9, "r²SCAN": -24.2}, "900 °C": {"r²SCAN+rVV10": -19.7, "rev-vdW-DF2": -20.5, "PBE0-D3(BJ)": -20.1, "r²SCAN": -20.8}}, "r²SCAN+rVV10's_in_each_cell": {"25 °C": [-29.0, -33.7, -27.6, -29.5, -32.9], "200 °C": [-24.2, -27.4, -23.3, -24.7, -26.6], "400 °C": [-21.8, -24.2, -21.0, -22.3, -23.5], "900 °C": [-19.2, -20.8, -18.7, -19.7, -20.2]}}, "by_cell": {"cell 1": {"search": "The potential tried 70 windows and relaxed 125 hops among 91 sites, in 80,452 force calls. The path repeats after 19.7 Å. DFT was run at 6 of its 25 tops, and at 9 of rival paths.", "highest_top": {"energy_above_the_free_gas_eV": {"r²SCAN+rVV10": 0.74, "rev-vdW-DF2": 0.93, "PBE0-D3(BJ)": 0.61, "r²SCAN": 0.97}, "r²SCAN+rVV10": {"it_is": "a structure that was relaxed across the path, where the energy was still rising", "zero-point_energy_above_the_free_gas's_eV": 0.09, "gas's_wavenumbers_per_cm": [360, 400, 800, 1060, 1330, 1600, 2250, 2980], "gas's_bonds_Å": [1.005, 1.046], "nearest_contacts_Å": "H···O 1.39, H···O 1.57, H···Si 2.23, O···La 2.45, H···La 2.49, H···O 2.64", "gas's_Bader_charge": -0.06, "from_its_centre_to_the_untouched_film's_nearest_atom_Å": 1.57, "film's_largest_move_Å": "La 1.90", "film's_strain_energy_eV": 1.98, "part_of_that_which_stays_once_the_film_is_relaxed_without_the_gas_eV": 0.7, "film's_bonds_changed": {"broken": {"La–O": 11}, "made": {"La–O": 12}}, "gas's_atoms_from_its_centre_Å": "O -0.04 0.02 -0.06; H -0.03 0.39 0.88; H 0.63 -0.77 0.03", "film's_atoms_within_4_Å_of_that_centre": "O 1.78 -1.54 -0.17; La -1.96 -1.37 -0.64; O 0.34 0.88 2.32; La 2.27 0.73 -1.10; O -0.54 -1.57 -2.41; O 1.57 2.44 0.51; Si 0.47 2.39 1.73; O -1.58 2.11 -1.58; O -2.95 0.00 1.29; O -0.85 3.00 1.07; O 1.04 0.51 -3.21; Si 2.44 -2.51 0.95; Si 0.28 -0.86 -3.60; O -3.33 0.11 -1.94; La -0.02 3.74 -1.22; O 2.19 -2.15 2.49"}}, "barrier_to_diffusion_eV": {"r²SCAN+rVV10": 1.87, "rev-vdW-DF2": 1.86, "PBE0-D3(BJ)": 1.69, "r²SCAN": 1.84}}, "cell 2": {"search": "The potential tried 70 windows and relaxed 132 hops among 100 sites, in 78,864 force calls. The path repeats after 12.0 Å. DFT was run at 4 of its 16 tops, and at 11 of rival paths. It found a dip beside the highest, and so searched on beyond that.", "highest_top": {"energy_above_the_free_gas_eV": {"r²SCAN+rVV10": 1.0, "rev-vdW-DF2": 1.14, "PBE0-D3(BJ)": 0.98, "r²SCAN": 1.24}, "r²SCAN+rVV10": {"it_is": "a converged saddle", "zero-point_energy_above_the_free_gas's_eV": 0.08, "gas's_wavenumbers_per_cm": [470, 490, 910, 930, 1060, 1510, 2520, 2670], "gas's_bonds_Å": [1.019, 1.025], "nearest_contacts_Å": "H···O 1.39, H···O 1.43, H···Si 2.20, O···La 2.34, H···Si 2.39, H···O 2.40", "gas's_Bader_charge": -0.06, "from_its_centre_to_the_untouched_film's_nearest_atom_Å": 1.6, "film's_largest_move_Å": "O 1.35", "film's_strain_energy_eV": 1.69, "part_of_that_which_stays_once_the_film_is_relaxed_without_the_gas_eV": 0.27, "film's_bonds_changed": {"broken": {"La–O": 7}, "made": {"La–O": 9, "Si–O": 1}}, "gas's_atoms_from_its_centre_Å": "O 0.04 -0.04 -0.02; H -0.98 -0.09 -0.12; H 0.38 0.76 0.51", "film's_atoms_within_4_Å_of_that_centre": "O 1.16 1.84 0.89; La 1.69 0.38 -1.63; O -2.39 -0.06 -0.32; O 1.29 -2.07 -0.77; O -0.94 -2.16 1.08; Si 0.02 -2.85 -0.03; O -1.49 2.47 0.26; Si -0.13 2.78 1.21; Si -2.81 1.40 0.29; La 0.69 -1.45 2.85; O -0.77 0.65 -3.32; O 2.54 -2.16 1.37; O -0.82 -3.29 -1.36; O 3.45 -0.98 -1.14; Si 3.02 -2.29 -0.24; O 1.11 -1.18 -3.45; O -3.18 1.15 1.86; O -0.57 2.68 2.76; O -1.36 -0.81 3.56; La -2.96 -1.93 -1.67; La -3.04 -1.39 2.19"}}, "barrier_to_diffusion_eV": {"r²SCAN+rVV10": 2.07, "rev-vdW-DF2": 2.02, "PBE0-D3(BJ)": 1.99, "r²SCAN": 2.06}, "the_step_across_that_top_in_r²SCAN+rVV10": {"gas's_move_Å": 2.4, "film's_largest_move_Å": 0.9, "smallest_ring_found_that_the_gas_passes_through": "La₂Si₃O₅", "top_above_the_minima_on_its_two_sides,_at_the_relaxations'_settings_eV": [1.01, 0.24]}}, "cell 3": {"search": "The potential tried 70 windows and relaxed 96 hops among 80 sites, in 66,413 force calls. The path repeats after 12.1 Å. DFT was run at 5 of its 19 tops, and at 7 of rival paths.", "highest_top": {"energy_above_the_free_gas_eV": {"r²SCAN+rVV10": 0.62, "rev-vdW-DF2": 0.81, "PBE0-D3(BJ)": 0.7, "r²SCAN": 0.88}, "r²SCAN+rVV10": {"it_is": "a converged saddle", "zero-point_energy_above_the_free_gas's_eV": 0.11, "gas's_wavenumbers_per_cm": [290, 350, 460, 590, 730, 1620, 3370, 3680], "gas's_bonds_Å": [0.972, 0.988], "nearest_contacts_Å": "H···O 1.82, H···O 2.13, H···O 2.25, H···O 2.33, H···Si 2.38, H···O 2.52", "gas's_Bader_charge": -0.05, "from_its_centre_to_the_untouched_film's_nearest_atom_Å": 1.29, "film's_largest_move_Å": "O 1.35", "film's_strain_energy_eV": 0.96, "film's_bonds_changed": {"made": {"La–O": 2}}, "gas's_atoms_from_its_centre_Å": "O 0.00 -0.03 0.06; H 0.20 -0.35 -0.86; H -0.23 0.90 -0.09", "film's_atoms_within_4_Å_of_that_centre": "O 1.37 -0.02 -2.21; O -2.12 -1.32 0.82; O -1.43 1.21 1.88; Si -2.44 0.27 1.04; Si 1.60 1.43 -1.58; O 2.22 1.49 -0.06; Si -1.14 -2.46 -0.01; La 2.27 -0.78 1.36; O 0.30 -2.66 0.70; O -1.09 -2.05 -1.58; O 0.21 2.25 -1.67; O 1.23 0.80 2.62; O -2.84 1.02 -0.36; La 1.12 2.96 1.44; O 3.57 -0.61 -0.54; La -0.60 -0.38 3.72; La 0.50 -1.74 -3.36"}}, "barrier_to_diffusion_eV": {"r²SCAN+rVV10": 2.13, "rev-vdW-DF2": 2.18, "PBE0-D3(BJ)": 2.09, "r²SCAN": 2.14}, "the_step_across_that_top_in_r²SCAN+rVV10": {"gas's_move_Å": 2.3, "film's_largest_move_Å": 0.8, "smallest_ring_found_that_the_gas_passes_through": "La₂Si₃O₅", "top_above_the_minima_on_its_two_sides,_at_the_relaxations'_settings_eV": [0.31, 0.64]}}, "cell 4": {"search": "The potential tried 71 windows and relaxed 92 hops among 73 sites, in 49,571 force calls. The path repeats after 11.6 Å. DFT was run at 2 of its 8 tops, and at 0 of rival paths.", "highest_top": {"energy_above_the_free_gas_eV": {"r²SCAN+rVV10": 0.71, "rev-vdW-DF2": 0.89, "PBE0-D3(BJ)": 0.79, "r²SCAN": 0.97}, "r²SCAN+rVV10": {"it_is": "a converged saddle", "zero-point_energy_above_the_free_gas's_eV": 0.11, "gas's_wavenumbers_per_cm": [400, 460, 810, 1060, 1210, 1530, 2660, 2970], "gas's_bonds_Å": [1.002, 1.017], "nearest_contacts_Å": "H···O 1.40, H···O 1.52, H···Si 2.26, H···O 2.35, O···La 2.37, H···La 2.52", "gas's_Bader_charge": -0.05, "from_its_centre_to_the_untouched_film's_nearest_atom_Å": 1.66, "film's_largest_move_Å": "O 0.84", "film's_strain_energy_eV": 1.22, "film's_bonds_changed": {"broken": {"La–O": 1}}, "gas's_atoms_from_its_centre_Å": "O -0.01 -0.06 0.03; H 0.09 0.13 -0.97; H 0.12 0.77 0.57", "film's_atoms_within_4_Å_of_that_centre": "O 0.19 0.14 -2.37; La -2.10 -1.14 0.27; O 0.79 2.09 0.91; O -1.64 0.17 2.00; O 0.08 -2.55 -0.75; Si 2.27 1.47 0.68; O 2.54 0.98 -0.84; La 2.02 -1.28 -1.75; O 2.51 0.11 1.65; La -0.94 2.62 -1.50; O -2.87 1.48 -0.52; Si -1.10 -0.19 -3.27; O -2.20 -1.16 -2.42; Si -0.18 -3.59 0.44; O -1.58 -3.20 1.27; Si -1.35 0.20 3.56; O -1.88 1.22 -3.31"}}, "barrier_to_diffusion_eV": {"r²SCAN+rVV10": 1.7, "rev-vdW-DF2": 1.66, "PBE0-D3(BJ)": 1.74, "r²SCAN": 1.7}, "the_step_across_that_top_in_r²SCAN+rVV10": {"gas's_move_Å": 2.8, "film's_largest_move_Å": 1.4, "smallest_ring_found_that_the_gas_passes_through": "La₃SiO₄", "top_above_the_minima_on_its_two_sides,_at_the_relaxations'_settings_eV": [1.11, 0.54]}}, "cell 5": {"search": "The potential tried 70 windows and relaxed 155 hops among 91 sites, in 82,175 force calls. The path repeats after 16.4 Å. DFT was run at 1 of its 19 tops, and at 2 of rival paths.", "highest_top": {"energy_above_the_free_gas_eV": {"r²SCAN+rVV10": 0.92, "rev-vdW-DF2": 1.14, "PBE0-D3(BJ)": 0.93, "r²SCAN": 1.17}, "r²SCAN+rVV10": {"it_is": "a converged saddle", "zero-point_energy_above_the_free_gas's_eV": 0.13, "gas's_wavenumbers_per_cm": [360, 400, 620, 780, 1100, 1620, 2920, 3560], "gas's_bonds_Å": [0.978, 1.005], "nearest_contacts_Å": "H···O 1.52, H···O 1.94, H···O 2.17, H···Si 2.21, H···O 2.46, H···O 2.48", "gas's_Bader_charge": -0.05, "from_its_centre_to_the_untouched_film's_nearest_atom_Å": 1.7, "film's_largest_move_Å": "O 0.96", "film's_strain_energy_eV": 1.31, "film's_bonds_changed": "none", "gas's_atoms_from_its_centre_Å": "O 0.01 0.05 -0.04; H 0.67 -0.64 0.28; H -0.83 -0.22 0.38", "film's_atoms_within_4_Å_of_that_centre": "O 1.69 -1.53 0.97; O -2.08 -0.06 -1.40; O -0.61 -2.25 -1.11; O 1.58 1.15 1.71; La -0.50 2.38 0.93; O -0.44 2.19 -1.45; O -2.13 0.60 1.56; Si -1.22 1.02 -2.24; Si 1.90 -0.36 2.09; Si -2.09 -1.66 -1.21; La 1.24 -1.73 -2.53; O -0.17 0.50 -3.36; O -2.96 -2.04 0.08; O 2.66 0.34 -2.58; O -0.39 -2.77 2.59; O 1.21 -0.83 3.54; Si -2.10 0.74 3.17; La -0.32 -3.89 0.55; La 3.14 2.42 -0.35"}}, "barrier_to_diffusion_eV": {"r²SCAN+rVV10": 1.83, "rev-vdW-DF2": 1.85, "PBE0-D3(BJ)": 1.92, "r²SCAN": 1.84}, "the_step_across_that_top_in_r²SCAN+rVV10": {"gas's_move_Å": 3.9, "film's_largest_move_Å": 1.1, "smallest_ring_found_that_the_gas_passes_through": "La₂Si₄O₆", "top_above_the_minima_on_its_two_sides,_at_the_relaxations'_settings_eV": [0.86, 1.84]}}}, "notes_on_the_results": {"doubts": ["The gas broke up or bonded to the film in 182 of the learned potential's 1116 relaxations to a site, and in r²SCAN+rVV10's runs at 4 of 62 sites and tops. Those runs are left out. Many starts force it into tight places, so that share isn't a likelihood. Such a reaction could hold it more tightly, or carry it through in another form. A path also has to go round any hop in which it reacts, which can make the barrier far higher.", "The relaxations from the two sides of cell 1's highest top ended in about the same place, so DFT hasn't shown what it joins.", "At cell 1's highest top, no saddle was accepted, and the energy was still rising along the proposed direction, so that value could be too low or too high.", "The search in cell 1 stopped at its limit, so a lower path is more likely to have been missed there.", "In cell 2, r²SCAN+rVV10 failed at 2 of the proposed tops, which the path then had to avoid, so it may be too high.", "The search in cell 2 stopped at its limit, so a lower path is more likely to have been missed there.", "The search in cell 3 stopped at its limit, so a lower path is more likely to have been missed there.", "At cell 3's lowest site, the film has settled 0.12 eV below its first form, even with the gas taken out, so that energy counts from the settled film.", "In cell 4, 1 of r²SCAN+rVV10's relaxations to a site didn't converge, so a lower site may have been missed.", "The search in cell 5 stopped at its limit, so a lower path is more likely to have been missed there.", "At cell 5's lowest site, the film's relaxation with the gas taken out failed, so that energy may include a settling of the film's own.", "In cell 5, 1 of r²SCAN+rVV10's relaxations to a site didn't converge, so a lower site may have been missed."]}, "run_times": ["r²SCAN+rVV10 relaxation and vibrations of the free gas, in VASP (3 atoms): 507 s on 16 vCPUs (Intel Xeon).", "single points in r²SCAN+rVV10, then rev-vdW-DF2, then r²SCAN, then PBE0-D3(BJ), in VASP, 17 runs (3 to 113 atoms): 158 to 10,631 s each on 16 vCPUs (AMD EPYC, Intel Xeon).", "r²SCAN+rVV10 relaxation of the film alone, in VASP, 13 runs (110 atoms): 386 to 8,702 s each on 16 vCPUs (AMD EPYC, Intel Xeon).", "the search for sites and paths with the learned potential PET-MAD-S 1.6, 5 runs (113 atoms): 7,739 to 11,432 s each on 16 vCPUs (AMD EPYC).", "r²SCAN+rVV10 relaxation of the gas at a site, in VASP, 15 runs (113 atoms): 402 to 9,872 s each on 16 vCPUs (AMD EPYC, Intel Xeon).", "r²SCAN+rVV10 search for the saddle at a top, in VASP, 48 runs (113 atoms): 746 to 7,595 s each on 16 vCPUs (AMD EPYC, Intel Xeon).", "r²SCAN+rVV10 relaxations from both sides of the highest top, in VASP, 5 runs (113 atoms): 3,378 to 19,452 s each on 16 vCPUs (AMD EPYC, Intel Xeon).", "single points in r²SCAN+rVV10, in VASP, 10 runs (110 atoms): 591 to 2,127 s each on 16 vCPUs (AMD EPYC, Intel Xeon).", "r²SCAN+rVV10 vibrations of the gas in the held film, in VASP, 10 runs (113 atoms): 1,736 to 7,134 s each on 16 vCPUs (AMD EPYC, Intel Xeon).", "a relaxation of the film alone, in VASP, with no result: 15,115 s on 16 vCPUs (AMD EPYC)."]}